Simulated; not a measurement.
{"material": "amorphous B₆₂H₃₈ at 1.888 g/cm³", "family": "covalent amorphous films", "design": {"base": "B", "second": "H", "second_percent": 38, "third": null, "third_percent": 0, "fourth": null, "fourth_percent": 0, "packing": 97}, "nominal_atomic_percent": {"B": 62.0, "H": 38.0}, "method": "One cell of this glass, which learned potentials quenched from the melt and DFT then relaxed. One cell's values scatter about the glass's. Springs hindered gas molecules from forming while it was hot, and where there is Si they also hinder any O from bonding to C or H. The density is an input. So fast a quench leaves far more dangling bonds than a real film has, and the composition may really crystallise or unmix. VASP then calculated the cells in r²SCAN+rVV10 at one k-point, without spin. A cell counts as relaxed if no force is over 0.15 eV/Å. A learned potential proposes how the ions follow a strain or a field, and directions in which it slides are pinned. That can leave one cell's modulus a fifth too high. The moduli are Voigt's averages, an upper bound. Neighbours are counted within 0.4 Å of the sum of their covalent radii but not across four-membered rings, and their means are over the atoms other than hydrogen. The mean bond length averages each kind of bond's median, and leaves out bonds to hydrogen. The formation energy is from the elements' crystals and molecules, whose runs had their own cutoff and k-meshes, with no correction. The electrons' responses are plain r²SCAN's. The spectrum is of independent electrons on a finer mesh, with the empty bands raised by HSE06's shift. The index is at 633 nm, from ε∞ in a finite field, with that spectrum's dispersion. A defect's absorption can pull a cell's index below √ε∞.", "check_against_measurements": {"summary": "Against measurements on deposited films, at their measured densities, this method's mean error, and its root-mean-square error in a change, were: Young's modulus 15% high and 31% (9 cases, and 4 with no value); index 31% high and 76% (10 cases, and 7 with no value); dielectric constant κ 4% low and 23% (13 cases, and 1 with no value). Over amorphous materials of all sorts, they were 1% high and 2% for 50 bond lengths, and 1% high and 13% for 53 coordination numbers. The index did no better than predicting no change. No formation energy or thermal conductivity was compared.", "properties": {"Young's modulus": {"bar": "missed, with an error in a change of 31%, against a bar of 22% and 143% for predicting no change", "least_change_taken_as_resolved": "37%"}, "dielectric constant κ": {"bar": "missed, with an error in a change of 23%, against a bar of 15% and 40% for predicting no change", "least_change_taken_as_resolved": "27%"}, "mean bond length": {"bar": "missed, with an error in a change of 2.7% among films, against a bar of 2% and 22% for predicting no change", "least_change_taken_as_resolved": "4%"}, "mean coordination number": {"bar": "missed, with an error in a change of 13% (15% among films), against a bar of 10% and 69% for predicting no change", "least_change_taken_as_resolved": "17%"}}, "failed": {"refractive index": "an error in a change of 76%, against a bar of 3.5% and 18% for predicting no change"}}, "atoms_in_the_cell": {"B": 83, "H": 51}, "density_g_per_cm3": 1.888, "youngs_modulus_gpa": 173.58, "mean_coordination": 6.301, "mean_bond_length_angstrom": 1.772, "formation_energy_ev_per_atom": 0.081, "pressure_gpa": 13.868, "static_dielectric_constant": 8.477, "refractive_index": 2.756, "bulk_modulus_gpa": 123.664, "shear_modulus_gpa": 68.551, "electronic_dielectric_constant": 7.159, "hse06_gap_between_levels_at_gamma_ev": 1.036, "failures": [], "structure_from_the_learned_potential": {"cubic_cell_side_angstrom": 9.414, "positions_angstrom": {"B": [[7.978, 9.361, 6.377], [5.555, 5.701, 4.863], [7.402, 6.188, 0.258], [5.851, 6.14, 3.183], [8.918, 6.945, 6.318], [0.503, 0.121, 1.588], [3.215, 3.838, 7.649], [1.584, 1.528, 8.556], [7.251, 8.852, 4.845], [7.456, 1.39, 2.623], [0.017, 8.812, 3.067], [4.883, 2.986, 7.29], [9.018, 5.757, 0.535], [8.726, 1.45, 6.165], [8.676, 7.355, 9.141], [2.321, 1.809, 0.634], [8.131, 2.917, 2.45], [1.875, 2.615, 7.28], [3.446, 2.422, 6.56], [6.674, 5.512, 8.275], [8.871, 1.669, 1.428], [6.316, 0.273, 6.12], [7.163, 6.603, 6.826], [4.442, 6.299, 6.177], [0.184, 2.189, 4.907], [5.872, 7.04, 5.879], [9.02, 4.208, 7.155], [3.098, 3.198, 1.112], [4.696, 3.461, 0.682], [6.673, 4.499, 5.195], [3.109, 0.762, 8.909], [0.566, 0.497, 4.376], [1.231, 1.622, 1.879], [0.37, 2.797, 6.519], [2.961, 5.758, 3.194], [8.125, 0.292, 3.743], [3.672, 8.766, 4.917], [7.348, 3.712, 3.789], [4.364, 1.351, 7.745], [3.441, 5.743, 4.858], [0.397, 3.024, 2.36], [0.339, 4.053, 5.271], [9.001, 3.342, 3.862], [2.752, 7.212, 2.416], [3.113, 7.27, 5.733], [0.615, 5.8, 7.247], [5.614, 7.786, 2.787], [4.109, 8.177, 2.138], [6.935, 9.189, 7.776], [6.307, 3.264, 6.42], [8.156, 7.909, 7.462], [8.415, 5.341, 6.045], [7.89, 2.018, 4.322], [6.933, 7.266, 8.45], [8.273, 0.081, 2.032], [5.775, 8.47, 8.869], [4.504, 5.19, 3.535], [2.96, 8.636, 3.293], [8.424, 4.872, 4.411], [5.497, 8.617, 4.98], [4.509, 8.025, 6.335], [1.387, 1.942, 3.614], [0.23, 4.767, 8.678], [0.777, 6.376, 8.893], [0.35, 7.511, 7.727], [1.479, 0.335, 2.972], [6.377, 7.298, 4.299], [3.387, 4.398, 9.359], [7.325, 4.509, 7.042], [7.992, 2.704, 7.175], [2.049, 3.247, 8.981], [7.024, 1.788, 5.932], [2.384, 7.126, 4.132], [4.089, 1.785, 0.63], [2.654, 1.113, 7.313], [4.607, 9.096, 3.491], [5.195, 9.326, 7.429], [4.393, 6.42, 2.19], [6.308, 2.814, 4.749], [5.319, 2.439, 8.868], [4.813, 4.069, 8.546], [7.93, 4.637, 9.171], [4.239, 8.192, 8.292]], "H": [[8.663, 5.74, 3.641], [2.835, 4.785, 7.098], [2.246, 0.188, 6.734], [9.355, 5.695, 1.664], [8.577, 1.89, 0.309], [6.314, 1.46, 2.354], [2.853, 3.53, 2.195], [7.543, 8.922, 1.343], [1.813, 6.669, 9.341], [8.76, 8.252, 0.44], [3.665, 7.176, 8.43], [7.553, 3.66, 0.277], [3.162, 8.91, 9.007], [2.906, 4.8, 5.302], [2.409, 2.419, 3.966], [2.679, 0.268, 2.622], [5.444, 5.241, 8.516], [6.393, 2.049, 9.115], [1.38, 4.524, 5.047], [1.905, 7.19, 1.611], [4.15, 8.668, 1.101], [2.166, 4.958, 2.885], [0.949, 3.886, 9.269], [5.437, 3.801, 1.525], [0.954, 8.949, 0.694], [5.922, 9.019, 0.476], [6.737, 5.602, 2.655], [4.374, 5.671, 7.132], [6.777, 6.357, 1.211], [0.511, 1.052, 8.556], [6.456, 8.166, 2.082], [1.123, 8.386, 7.599], [4.64, 1.118, 1.423], [4.613, 6.039, 1.103], [9.319, 7.387, 5.307], [7.914, 2.262, 8.254], [7.616, 7.506, 4.384], [7.209, 3.833, 2.398], [0.949, 9.327, 5.325], [7.38, 0.59, 8.506], [1.601, 5.597, 6.672], [1.245, 7.06, 4.387], [9.401, 7.647, 3.219], [5.302, 2.427, 4.273], [2.244, 7.383, 6.493], [3.52, 2.499, 5.385], [3.044, 5.49, 0.148], [4.871, 0.811, 3.298], [0.844, 4.001, 1.9], [4.578, 4.038, 3.338], [3.233, 0.365, 5.298]]}}, "structure_relaxed_by_dft": {"cubic_cell_side_angstrom": 9.414, "positions_angstrom": {"B": [[7.932, 0.063, 6.347], [5.516, 5.628, 4.866], [7.464, 6.295, 0.243], [5.78, 6.109, 3.18], [8.91, 6.924, 6.209], [0.553, 0.041, 1.62], [3.27, 3.845, 7.597], [1.674, 1.568, 8.596], [7.215, 8.863, 4.82], [7.417, 1.302, 2.478], [0.036, 8.787, 3.115], [4.945, 2.957, 7.274], [9.112, 5.878, 0.48], [8.88, 1.407, 6.285], [8.764, 7.446, 9.027], [2.366, 1.888, 0.701], [8.063, 2.822, 2.418], [1.913, 2.606, 7.272], [3.452, 2.434, 6.496], [6.733, 5.536, 8.232], [8.843, 1.561, 1.361], [6.281, 0.243, 6.102], [7.201, 6.579, 6.74], [4.471, 6.22, 6.193], [0.004, 2.149, 4.849], [5.872, 7.0, 5.839], [9.053, 4.207, 7.103], [3.089, 3.357, 1.13], [4.71, 3.514, 0.696], [6.705, 4.486, 5.215], [3.326, 0.935, 8.965], [0.492, 0.559, 4.448], [1.215, 1.591, 1.844], [0.385, 2.763, 6.559], [2.887, 5.767, 3.281], [8.104, 0.274, 3.722], [3.603, 8.646, 4.964], [7.294, 3.712, 3.738], [4.423, 1.367, 7.556], [3.416, 5.686, 4.927], [0.313, 2.99, 2.218], [0.264, 4.076, 5.276], [9.022, 3.306, 3.785], [2.653, 7.223, 2.492], [3.125, 7.188, 5.856], [0.644, 5.838, 7.117], [5.529, 7.753, 2.767], [4.022, 8.193, 2.162], [6.912, 8.982, 7.665], [6.386, 3.203, 6.435], [8.205, 7.894, 7.373], [8.439, 5.294, 5.966], [7.773, 2.039, 4.087], [7.018, 7.309, 8.373], [8.299, 9.376, 2.016], [5.923, 8.609, 8.904], [4.432, 5.161, 3.551], [2.911, 8.645, 3.358], [8.417, 4.853, 4.308], [5.471, 8.566, 4.97], [4.513, 7.963, 6.345], [1.265, 2.049, 3.557], [0.29, 4.836, 8.604], [0.852, 6.47, 8.786], [0.403, 7.521, 7.562], [1.448, 0.376, 3.008], [6.376, 7.28, 4.258], [3.432, 4.449, 9.308], [7.348, 4.503, 6.987], [8.045, 2.728, 7.238], [2.088, 3.29, 8.973], [7.188, 1.733, 5.936], [2.388, 7.179, 4.252], [4.082, 1.902, 0.867], [2.731, 1.115, 7.341], [4.558, 9.054, 3.534], [5.191, 9.263, 7.367], [4.297, 6.412, 2.226], [6.332, 2.747, 4.75], [5.227, 2.328, 8.915], [4.843, 4.043, 8.521], [7.998, 4.727, 9.205], [4.218, 8.35, 8.3]], "H": [[8.665, 5.728, 3.547], [2.912, 4.812, 7.09], [2.348, 0.12, 6.868], [0.092, 5.77, 1.589], [8.582, 1.757, 0.233], [6.269, 1.271, 2.216], [2.705, 3.708, 2.164], [7.659, 8.61, 1.433], [1.898, 6.77, 9.232], [8.852, 8.444, 0.168], [4.075, 7.262, 8.754], [7.605, 3.765, 0.351], [3.265, 9.003, 9.0], [2.844, 4.756, 5.343], [2.247, 2.588, 3.941], [2.714, 0.455, 3.069], [5.519, 5.222, 8.545], [6.309, 1.929, 9.17], [1.329, 4.448, 4.995], [1.767, 7.159, 1.73], [4.031, 8.786, 1.172], [2.026, 5.006, 3.03], [0.957, 3.918, 9.255], [5.512, 3.921, 1.456], [1.075, 8.858, 0.757], [5.815, 8.858, 0.631], [6.663, 5.572, 2.628], [4.474, 5.674, 7.201], [6.767, 6.442, 1.161], [0.648, 0.992, 8.634], [6.369, 8.133, 2.063], [1.087, 8.461, 7.404], [4.534, 1.336, 1.786], [4.514, 6.012, 1.144], [9.176, 7.436, 5.191], [7.895, 2.316, 8.321], [7.594, 7.474, 4.244], [7.108, 3.768, 2.403], [1.033, 9.381, 5.327], [6.91, 0.239, 8.751], [1.598, 5.582, 6.521], [1.261, 7.146, 4.545], [0.064, 7.627, 3.3], [5.287, 2.39, 4.335], [2.293, 7.314, 6.651], [3.519, 2.491, 5.32], [3.129, 5.571, 9.409], [4.861, 0.773, 3.438], [0.742, 3.973, 1.749], [4.501, 4.002, 3.341], [3.164, 0.256, 5.332]]}}, "run_times": ["melt and quenches on learned NEPs in LAMMPS, and an anneal on PET-MAD-S 1.6, 6 runs (134 to 138 atoms): 7,323 to 7,818 s each on 4 vCPUs (AMD EPYC).", "r²SCAN+rVV10 relaxation in VASP, 4 runs (134 to 136 atoms): 365 to 739 s each on 16 vCPUs (AMD EPYC, Intel Xeon).", "r²SCAN response to a field in VASP, 3 runs (134 atoms): 413 to 841 s each on 16 vCPUs (AMD EPYC, Intel Xeon).", "r²SCAN+rVV10 force constants in VASP, 3 runs (134 atoms): 504 to 697 s each on 16 vCPUs (AMD EPYC, Intel Xeon).", "r²SCAN+rVV10 elastic constants in VASP, 4 runs (134 to 136 atoms): 648 to 897 s each on 16 vCPUs (AMD EPYC).", "HSE06 levels in VASP, 3 runs (134 atoms): 47 to 48 s each on 16 vCPUs (AMD EPYC, Intel Xeon).", "r²SCAN optical spectrum in VASP, 3 runs (134 atoms): 174 to 191 s each on 16 vCPUs (AMD EPYC, Intel Xeon)."]}